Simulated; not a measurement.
{"formula": "Sr3Mg7Ga4", "space_group": "C2/m", "property": "electric field gradients and quadrupole couplings", "method": {"name": "r²SCAN", "program": "dft", "known_error": "In our tests on 74 crystals, 83 quadrupole couplings of various elements lay typically 10% from the measured ones, and within 25% four times in five, though small ones can be far off."}, "notes": ["The gradients are for atoms at rest. Vzz is the tensor's principal value of largest size. A coupling is the size of eQVzz/h, for the isotope's tabulated quadrupole moment Q (Stone, IAEA, INDC(NDS)-0833, 2021). A site's number counts its element's sites in the structure's order."], "caution": "Some of these results are doubtful; see the notes after them.", "structure": {"cell": {"a": 17.438, "b": 4.641, "c": 10.755, "beta": 126.08}, "sites": [["Sr", "2a", 0, 0, 0], ["Sr", "4i", 0.304, 0, 0.2951], ["Mg", "2c", 0, 0, 0.5], ["Mg", "4i", 0.1639, 0, 0.4222], ["Mg", "4i", 0.3218, 0, 0.9841], ["Mg", "4i", 0.4923, 0, 0.7079], ["Ga", "4i", 0.1156, 0, 0.8299], ["Ga", "4i", 0.3378, 0, 0.7283]], "relaxed_in": "r²SCAN", "starting_structure": "a calculated one from the Alexandria database"}, "values": {"sites": {"Sr1": {"Vzz_1e21_V_per_m2": 1.96, "asymmetry": 0.23, "isotope": "87Sr", "quadrupole_coupling_size_MHz": 14.5, "highest_NQR_line_MHz": 2.4}, "Sr2": {"Vzz_1e21_V_per_m2": 5.05, "asymmetry": 0.1, "isotope": "87Sr", "quadrupole_coupling_size_MHz": 37.3, "highest_NQR_line_MHz": 6.21}, "Mg1": {"Vzz_1e21_V_per_m2": -1.03, "asymmetry": 0.43, "isotope": "25Mg", "quadrupole_coupling_size_MHz": 4.94, "highest_NQR_line_MHz": 1.43}, "Mg2": {"Vzz_1e21_V_per_m2": 1.34, "asymmetry": 0.17, "isotope": "25Mg", "quadrupole_coupling_size_MHz": 6.45, "highest_NQR_line_MHz": 1.93}, "Mg3": {"Vzz_1e21_V_per_m2": 0.42, "asymmetry": 0.94, "isotope": "25Mg", "quadrupole_coupling_size_MHz": 2.02, "highest_NQR_line_MHz": 0.54}, "Mg4": {"Vzz_1e21_V_per_m2": 0.91, "asymmetry": 0.77, "isotope": "25Mg", "quadrupole_coupling_size_MHz": 4.38, "highest_NQR_line_MHz": 1.2}, "Ga1": {"Vzz_1e21_V_per_m2": 5.35, "asymmetry": 0.58, "Vzz_axis": "at 64° to its shortest bond (to Mg)", "isotope": "69Ga", "quadrupole_coupling_size_MHz": 22.1, "highest_NQR_line_MHz": 11.7}, "Ga2": {"Vzz_1e21_V_per_m2": -2.7, "asymmetry": 0.71, "Vzz_axis": "along b", "isotope": "69Ga", "quadrupole_coupling_size_MHz": 11.2, "highest_NQR_line_MHz": 6.03}}}, "ground_state": {"method": "r²SCAN", "program": "dft", "energy_above_hull_meV_per_atom": 18, "magnetic_order": "none"}, "notes_on_the_results": {"notes": ["At Ga2, a coarser mesh of k-points changes the gradient by 11%.", "By Löwdin's projections, Ga1's p orbital along the axis of Vzz holds 1.05 electrons, and the two across it 1.16 each on average; Ga2's p orbital along the axis of Vzz holds 1.11 electrons, and the two across it 1.07 each on average. These counts move charge from anions to cations, so they compare only between sites with like neighbours, and to about 0.03 electron. In our tests an imbalance of under 0.2 electron followed the gradient poorly.", "At Sr1, Sr2, Mg1, Mg2, Mg3 and Mg4, a coarser mesh of k-points may change the gradient by up to a quarter, or by 0.04 × 10²¹ V/m² where it is small.", "Where the asymmetry is near 1, Vzz's sign and axis say little."]}, "run_times": {"this_property": ["r²SCAN single point with electric field gradients, 2 runs (14 atoms): 15 s (288 k-points) and 23 s (576 k-points) on 16 vCPUs (AMD EPYC).", "r²SCAN single point (14 atoms, 288 k-points): 23 s on 16 vCPUs (AMD EPYC).", "Together these used 16 vCPU-minutes."]}}